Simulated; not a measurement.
{"formula": "Ag2CuPO4", "space_group": "P1", "property": "Pockels effect", "method": {"name": "r²SCAN perturbation theory for χ⁽²⁾, the Raman tensors, the Born charges and the vibrations at Γ, in a clamped cell at 0 K and at low optical frequency", "program": "The DFT code, with our own scripts for combining those by Veithen, Gonze and Ghosez's formula", "known_error": "In our tests on three crystals whose gaps in r²SCAN are under 1.5 eV, CdSe's r was 0.9 times the measured one, GaAs's 1.4 times, and CuCl's had the wrong sign."}, "notes": ["r is in Voigt's notation, with x along a and y in the plane of a and b. Symmetry gives the entries that aren't listed, and all change sign in the inverted crystal.", "Each largest value is over all polarisations of the light and directions of the field. The field's sense, which isn't given, is the one that makes r positive, and its parts' signs follow that.", "A field E changes the refractive index n by −n³rE/2.", "Copper's filled 3d levels lie too high in r²SCAN, which often makes the gap far too narrow, so the electrons' response may be several times too large.", "A direction in square brackets is a lattice vector's.", "The electrons' and the ions' parts are given for the six largest entries only.", "The remaining notes are on the crystal's structure and ground state.", "r²SCAN binds monovalent Cu in oxides too weakly against divalent Cu and the metal, by about 0.1 eV for each Cu atom in our test against measurement. So it makes Cu₂O unstable against CuO and Cu, though the real one is stable.", "r²SCAN puts Cu's and Ag's filled d levels too high, so such a compound's gap is typically 0.8 to 1.5 eV too narrow, and can close."], "values": {"largest_r_pm_per_V": 10.9, "largest_n3r_pm_per_V": 126, "largest_n3r_over_the_permittivity_along_the_field_pm_per_V": 12.7, "of_the_largest_r": {"light_polarised": "at θ = 85° from z and φ = −52° from x", "field": "along [1 −1 0]", "electrons_part_pm_per_V": 14.9, "ions_part_pm_per_V": -3.94, "clamped_permittivity_along_the_field": 10.1, "vibrations_that_give_most": [{"frequency_cm-1": 248, "part_pm_per_V": -1.22, "kinetic_energy": "86% on O"}, {"frequency_cm-1": 74, "part_pm_per_V": -0.78, "kinetic_energy": "55% on Ag, 25% on O and 15% on Cu"}, {"frequency_cm-1": 176, "part_pm_per_V": -0.68, "kinetic_energy": "48% on O, 37% on Cu and 12% on Ag"}]}, "of_the_largest_n3r_over_the_permittivity": {"light_polarised": "at θ = 86° from z and φ = −49° from x", "field": "at θ = 80° from z and φ = 138° from x", "refractive_index": 2.261, "r_pm_per_V": 10.7, "electrons_part_pm_per_V": 13.7, "ions_part_pm_per_V": -3.02, "clamped_permittivity_along_the_field": 9.72, "vibrations_that_give_most": [{"frequency_cm-1": 248, "part_pm_per_V": -1.22, "kinetic_energy": "86% on O"}, {"frequency_cm-1": 58, "part_pm_per_V": -0.62, "kinetic_energy": "93% on Ag"}]}, "r_pm_per_V": {"r22": -7.6, "r61": -4.7, "r11": 4.31, "r43": -3.73, "r62": 3.18, "r51": 2.53, "r32": -1.81, "r21": 1.53, "r33": 1.27, "r12": -0.96, "r63": 0.68, "r13": 0.64, "r41": 0.57, "r53": 0.42, "r23": -0.33, "r31": 0.31, "r52": -0.13, "r42": -0.01}, "electrons_parts_pm_per_V": {"r22": -12.8, "r61": -4.83, "r11": 5.26, "r43": -5.81, "r62": 2.29, "r51": 3.08}, "ions_parts_pm_per_V": {"r22": 5.2, "r61": 0.13, "r11": -0.95, "r43": 2.08, "r62": 0.9, "r51": -0.55}, "refractive_indices_for_light_polarised": {"at θ = 46° from z and φ = −145° from x": 2.124, "at θ = 52° from z and φ = 74° from x": 2.186, "at θ = 69° from z and φ = −33° from x": 2.274}}, "structure": {"cell": {"a": 4.943, "b": 4.941, "c": 5.217, "alpha": 63.92, "beta": 63.77, "gamma": 84.57}, "sites": [["Ag", "1a", 0, 0, 0], ["Ag", "1a", 0.2493, 0.817, 0.4754], ["Cu", "1a", 0.3914, 0.6081, 0.032], ["P", "1a", 0.6972, 0.2441, 0.5153], ["O", "1a", 0.0062, 0.4254, 0.3734], ["O", "1a", 0.4409, 0.3694, 0.7192], ["O", "1a", 0.6313, 0.2416, 0.2531], ["O", "1a", 0.7284, 0.9109, 0.7309]], "relaxed_in": "r²SCAN", "starting_structure": "a calculated one from the Alexandria database"}, "ground_state": {"method": "r²SCAN", "program": "dft", "energy_above_hull_meV_per_atom": 67, "magnetic_order": "none"}, "notes_on_the_results": {"notes": ["The electrons' response keeps r²SCAN's own gap, which is about 0.7 eV on its k-mesh, though a mesh can miss the band edges. The cell is clamped, as above its acoustic resonances, so the part that a piezoelectric strain adds is left out.", "The product n³r is largest for about the same light and field as r."]}, "run_times": {"this_property": ["r²SCAN DFPT Raman tensors and χ⁽²⁾ with their ground state (8 atoms, 5×5×5 k-mesh, 7×7×7 k-mesh for the density and further k-points of its own for the field's response): 3.7 min on 16 vCPUs (AMD EPYC).", "r²SCAN DFPT Γ-point phonons, permittivity and Born charges with their ground state (8 atoms, 240 k-points, further k-points of its own for the field's response): 2.2 min on 16 vCPUs (AMD EPYC).", "Together these used 94 vCPU-minutes."]}}